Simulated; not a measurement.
{"formula": "Fe10OF19", "space_group": "Amm2", "property": "refractive index and optical absorption", "method": {"name": "r²SCAN+U by independent particles, moved to HSE06's gap, without excitons, local fields, phonons or spin–orbit coupling", "program": "dft", "known_error": "We have no test on magnets, and in our tests on 54 other crystals with direct gaps over 1.2 eV, it missed the refractive index measured below the gap by 3% on average."}, "notes": ["In a magnet one shift for all transitions is crude, and those within an ion's own shell, which colour many such crystals, are missing.", "The onsets share the error of HSE06's gap. In our tests on 44 magnetic insulators of 3d metals, HSE06 missed the measured gap, mostly an edge of absorption, by 0.7 eV on average, and was usually too wide.", "The remaining notes are on the crystal's structure and ground state.", "In our tests on five chlorides and bromides, the gap in r²SCAN with a U was up to 1.5 eV too narrow. We have tested no fluoride, whose gap may be several eV too narrow.", "r²SCAN+U can choose the wrong magnetic order, or give one to a crystal that really has none."], "caution": "Some of these results are doubtful; see the notes after them.", "structure": {"cell": {"a": 16.276, "b": 6.745, "c": 6.63}, "sites": [["Fe", "2a", 0, 0, 0], ["Fe", "2b", 0.5, 0, 0.4616], ["Fe", "4c", 0.0925, 0, 0.4602], ["Fe", "4c", 0.1975, 0, 0.9608], ["Fe", "4c", 0.2969, 0, 0.4611], ["Fe", "4c", 0.3991, 0, 0.9615], ["O", "2a", 0, 0, 0.2744], ["F", "2a", 0, 0, 0.6937], ["F", "4c", 0.1924, 0, 0.6577], ["F", "4c", 0.1977, 0, 0.2614], ["F", "4c", 0.3988, 0, 0.2618], ["F", "4c", 0.3984, 0, 0.661], ["F", "4e", 0.5, 0.2014, 0.9614], ["F", "8f", 0.0947, 0.19, 0.9718], ["F", "8f", 0.298, 0.2012, 0.96]], "relaxed_in": "r²SCAN+U (U = 2.5 eV on Fe)", "starting_structure": "a calculated one from the Materials Project"}, "values": {"refractive_index_at_long_wavelengths": 1.61, "electronic_permittivity": 2.58, "refractive_index_at_589_nm": 1.65, "refractive_index_at_589_nm_by_polarisation": {"along a": 1.64, "along b": 1.6, "along c": 1.71}, "birefringence_at_long_wavelengths": 0.082, "birefringence_at_589_nm": 0.114, "abbe_number": null, "onset_of_direct_absorption_at_1_per_μm_eV": 3.3, "onset_above_band_gap_eV": 1.5, "onset_of_direct_absorption_at_10_per_μm_eV": 3.36, "direct_absorption_at_589_nm_per_μm": 0, "efficiency_of_an_ideal_solar_cell_0.5_μm_thick_by_direct_absorption_percent": 3.4}, "ground_state": {"method": "r²SCAN+U", "program": "dft", "energy_above_hull_meV_per_atom": 14, "magnetic_order": "ferrimagnetic"}, "notes_on_the_results": {"notes": ["Every transition is moved up by 0.58 eV, which makes the least direct gap 2.13 eV, as in HSE06. The band gap in HSE06 is 1.80 eV, and without phonons nothing is absorbed between the two. The calculated cell is nearly 5 copies of a smaller one, whose bands it folds together, so the least direct gap here may be an indirect gap of that smaller cell.", "The transition across r²SCAN+U's least direct gap, at Γ in this cell's folded zone, is forbidden or nearly so: its Kane energy 2|p|²/m is under 0.01 eV. No transition at that point up to 3.0 eV higher has a mean Kane energy of 1 eV.", "Direct absorption that is under 1 per μm, but can still matter in a thick piece, begins at the least direct gap of 2.13 eV.", "Some polarisation reaches 1 per μm at 2.34 eV, but from 2.40 to 3.29 eV none does, and only at 3.51 eV do they all. By axis, it is first reached at 2.34 eV along a, 3.43 eV along b and 3.29 eV along c. In between, the strongest absorption falls back to 0.00 per μm, at 2.78 eV.", "Up to 9 eV, the mean ε₂, smoothed by 0.1 eV, has 5 peaks, of which the lowest in energy and the most prominent are 0.76 at 3.4 eV, 0.83 at 3.9 eV, 0.48 at 4.9 eV and 1.0 at 7.1 eV.", "The mean index rises by 0.0158 from 656 to 486 nm, for an Abbe number of 41.2, which doesn't count, since the crystal absorbs at or near those wavelengths.", "Sunlight (AM1.5G) offers 19.7 mA/cm² above the band gap of 1.80 eV, of which a film 500 nm thick on a mirror, with no reflection at its front, absorbs 2.5 by direct transitions. With only the radiative loss of a perfect absorber with that gap, a film's efficiency would be 3.4%.", "A weaker band lies below the main absorption, and the onset at 1 per μm may be either's."]}, "run_times": {"this_property": ["HSE06 single point with band energies (30 atoms, 30 k-points, bands at 7 k-points, spin-polarised): 5.6 min on 16 vCPUs (Intel Xeon).", "r²SCAN+U single point with independent-particle optics (30 atoms, 120 k-points, 60-point k-mesh for the optics, 282 bands, k·p interpolation between the k-points, spin-polarised): 5.5 min on 16 vCPUs (Intel Xeon).", "r²SCAN+U single point with independent-particle optics (30 atoms, 120 k-points, 1 k-point for the optics, 92 empty bands, spin-polarised): 6.1 min on 16 vCPUs (Intel Xeon).", "Together these used 4.6 vCPU-hours."]}}